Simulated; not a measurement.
{"material": "amorphous Al₀.₇Nb₀.₃O₁.₈ on Ga₂AsSb", "family": "amorphous insulators on silicon, germanium and other cubic channels", "design": {"channel": "Ga2AsSb", "host": "Al", "guest": "Nb", "share": 0.3, "nitrogen": 0}, "what": "one periodic stack of amorphous Al₀.₇Nb₀.₃O₁.₈ and Ga₂AsSb(001), with two interfaces", "formula": "Al39Ga48Nb17As20O113Sb20", "method": "A stack is periodic, with two abrupt interfaces on Ga₂AsSb(001), and has no native oxide, interlayer, hydrogen or fixed charge. Both of the channel's faces end in Ga. The insulator has just enough extra anions to take the electrons of the faces' cut bonds. The channel is an unstrained, ordered cell of eight atoms, and not a random alloy. The insulator was melted and quenched between the faces by the learned potential PET-MAD, with every mass set to 25 u, under restraints that keep the channel whole, its back bonds free of anions, the anions apart and the film unpolarised. Then r²SCAN relaxed it for up to about eight steps at one k-point, with the channel's inner planes held, and lined up the two sides by the potentials at their atoms. The insulator's edges are medians over 6 cells of the glass alone, which PET-MAD quenched and r²SCAN relaxed. They are from PBE0 with 1/ε∞ of exact exchange, in one snapshot of PET-MAD's zero-point and 300 K vibrations. The channel's edges are HSE06's at r²SCAN's lattice, with the valence edge raised as spin–orbit coupling raises r²SCAN's. The code is our DFT code, but for the channel's lattice and spin–orbit shift and the glass's ε∞, which are VASP's.", "check_against_measurements": {"summary": "This method failed its check, against internal photoemission from one group on 12 channels and photoemission from seven groups on silicon. Between channels, a change in the insulator's conduction edge over the channel's valence edge was 0.68 eV off (root mean square), where 0.5 was allowed and predicting no change gives 0.70. A change of insulator was 0.69 eV off for electrons, against 0.64, and 0.87 for holes, against 0.92. Without silica, both were about twice as far off as predicting no change. Against internal photoemission, the conduction edges of insulators other than silica lay 0.5 eV too low on silicon, on average, and 0.5 eV too high on germanium. Barriers for holes were 0.7 eV too high on average, and Al₂O₃'s and HfO₂'s on silicon 0.9 to 2.3 eV too high. Nine of the alloy channels weren't compared, SiGe among them. The channel's gap, which the barrier for electrons subtracts, is unchecked, as are the density, the permittivity and the bonds.", "properties": {}}, "caveats": ["The potential feels no long-range field, and it sets where the ions near the interface end up, and so the interface's dipole. Melting eight pairs again in r²SCAN moved their mean barriers by up to 0.7 eV, and the standard errors leave that out.", "A stack has a gap if r²SCAN gives it over 0.3 eV at its one k-point. The others are averaged in, and the mean is unsound if they are the majority.", "By our own rule, a cell is partly crystallised if its cations' strongest Bragg peak is over half a perfect crystal's. Glassy ones have 0.15 to 0.4 of it, and some lie between.", "The hybrid's gaps of these glasses can miss those of real films by about 2 eV either way. Silica's is 9.9 eV against a measured 8.9 (Afanas'ev and Stesmans, 2000)."], "this_stack": {"electron_barrier_ev": 1.723, "hole_barrier_ev": 3.863, "r2scan_gap_at_one_k_point_ev": 1.113}, "mean_of_all_stacks": {"electron_barrier_ev": 1.776, "hole_barrier_ev": 3.812, "percent_with_a_gap": 100.0}, "partly_crystallised": false, "strongest_bragg_peak_of_the_cations": 0.193, "mean_atom_of_the_channel_faces": {"bonds_to_insulator_anions": 1.938, "bonds_to_insulator_cations": 0.25, "bonds_along_the_face": 0.0, "share_with_under_four_bonds": 0.062}, "largest_force_left_ev_angstrom": 0.057, "quench_ps": 13.8, "structure_from_learned_potential": {"lattice_angstrom": [[11.814, 0.0, 0.0], [0.0, 11.814, 0.0], [0.0, 0.0, 33.647]], "sites_fractional": [["Ga", 0.0036, 0.9791, 0.4328], ["Ga", 0.2502, 0.2876, 0.4242], ["Ga", 0.0135, 0.5246, 0.4512], ["Ga", 0.2105, 0.7191, 0.4364], ["Ga", 0.541, 0.0385, 0.4367], ["Ga", 0.7228, 0.2658, 0.4336], ["Ga", 0.4479, 0.4626, 0.4494], ["Ga", 0.7751, 0.7949, 0.4371], ["As", 0.1116, 0.4032, 0.3921], ["Sb", 0.3776, 0.1272, 0.3946], ["As", 0.1236, 0.8634, 0.3909], ["Sb", 0.3772, 0.6179, 0.3981], ["As", 0.6064, 0.3892, 0.3955], ["Sb", 0.8841, 0.1401, 0.3984], ["As", 0.6354, 0.8911, 0.3942], ["Sb", 0.8724, 0.6244, 0.4003], ["Ga", 0.0133, 0.2575, 0.3516], ["Ga", 0.2445, 0.9992, 0.3517], ["Ga", 0.002, 0.742, 0.3505], ["Ga", 0.2429, 0.5066, 0.3503], ["Ga", 0.5092, 0.2498, 0.3507], ["Ga", 0.7523, 0.0128, 0.3515], ["Ga", 0.512, 0.7537, 0.3539], ["Ga", 0.7381, 0.502, 0.3527], ["As", 0.125, 0.125, 0.3072], ["Sb", 0.375, 0.375, 0.3072], ["As", 0.125, 0.625, 0.3072], ["Sb", 0.375, 0.875, 0.3072], ["As", 0.625, 0.125, 0.3072], ["Sb", 0.875, 0.375, 0.3072], ["As", 0.625, 0.625, 0.3072], ["Sb", 0.875, 0.875, 0.3072], ["Ga", 0.0087, 0.0, 0.2633], ["Ga", 0.2413, 0.25, 0.2633], ["Ga", 0.0087, 0.5, 0.2633], ["Ga", 0.2413, 0.75, 0.2633], ["Ga", 0.5087, 0.0, 0.2633], ["Ga", 0.7413, 0.25, 0.2633], ["Ga", 0.5087, 0.5, 0.2633], ["Ga", 0.7413, 0.75, 0.2633], ["As", 0.125, 0.375, 0.2194], ["Sb", 0.375, 0.125, 0.2194], ["As", 0.125, 0.875, 0.2194], ["Sb", 0.375, 0.625, 0.2194], ["As", 0.625, 0.375, 0.2194], ["Sb", 0.875, 0.125, 0.2194], ["As", 0.625, 0.875, 0.2194], ["Sb", 0.875, 0.625, 0.2194], ["Ga", 0.0087, 0.25, 0.1755], ["Ga", 0.2413, 0.0, 0.1755], ["Ga", 0.0087, 0.75, 0.1755], ["Ga", 0.2413, 0.5, 0.1755], ["Ga", 0.5087, 0.25, 0.1755], ["Ga", 0.7413, 0.0, 0.1755], ["Ga", 0.5087, 0.75, 0.1755], ["Ga", 0.7413, 0.5, 0.1755], ["As", 0.125, 0.125, 0.1317], ["Sb", 0.375, 0.375, 0.1317], ["As", 0.125, 0.625, 0.1317], ["Sb", 0.375, 0.875, 0.1317], ["As", 0.625, 0.125, 0.1317], ["Sb", 0.875, 0.375, 0.1317], ["As", 0.625, 0.625, 0.1317], ["Sb", 0.875, 0.875, 0.1317], ["Ga", 0.0116, 0.997, 0.0858], ["Ga", 0.2411, 0.2511, 0.088], ["Ga", 0.0042, 0.5069, 0.0883], ["Ga", 0.243, 0.745, 0.0878], ["Ga", 0.5057, 0.0077, 0.0892], ["Ga", 0.7408, 0.2546, 0.0862], ["Ga", 0.5084, 0.4989, 0.0881], ["Ga", 0.7434, 0.7536, 0.0881], ["As", 0.133, 0.3939, 0.0464], ["Sb", 0.3773, 0.1321, 0.0443], ["As", 0.1304, 0.8638, 0.0426], ["Sb", 0.3801, 0.6244, 0.0423], ["As", 0.6238, 0.3861, 0.0429], ["Sb", 0.8732, 0.1255, 0.0414], ["As", 0.6341, 0.8929, 0.0481], ["Sb", 0.8817, 0.6385, 0.0429], ["Ga", 0.0358, 0.2453, 0.0125], ["Ga", 0.2906, 0.9564, 0.0097], ["Ga", 0.0219, 0.741, 0.9925], ["Ga", 0.2336, 0.5204, 0.9963], ["Ga", 0.5155, 0.2522, 0.9992], ["Ga", 0.7081, 0.037, 0.9982], ["Ga", 0.5229, 0.7654, 0.0087], ["Ga", 0.72, 0.5416, 0.004], ["Al", 0.9856, 0.7948, 0.571], ["Al", 0.8952, 0.931, 0.9299], ["O", 0.6185, 0.1292, 0.6903], ["Al", 0.6993, 0.1595, 0.5066], ["Al", 0.3414, 0.6376, 0.6304], ["Nb", 0.2561, 0.2459, 0.7254], ["O", 0.9885, 0.0056, 0.745], ["Al", 0.3874, 0.9197, 0.9376], ["O", 0.3264, 0.7414, 0.7428], ["Al", 0.5848, 0.4663, 0.6213], ["Nb", 0.6539, 0.9965, 0.8992], ["Al", 0.0925, 0.9185, 0.5226], ["O", 0.5734, 0.7621, 0.9012], ["O", 0.8838, 0.3616, 0.7937], ["O", 0.4315, 0.33, 0.9627], ["O", 0.1934, 0.2735, 0.7742], ["O", 0.452, 0.7496, 0.6144], ["O", 0.7137, 0.5554, 0.5087], ["Al", 0.083, 0.0254, 0.8769], ["O", 0.0567, 0.0669, 0.6645], ["O", 0.5973, 0.918, 0.653], ["O", 0.7363, 0.5999, 0.9004], ["Al", 0.5055, 0.9886, 0.5384], ["Nb", 0.8465, 0.4718, 0.9092], ["Al", 0.9568, 0.4866, 0.8077], ["O", 0.4529, 0.531, 0.6046], ["Nb", 0.7534, 0.3148, 0.7714], ["O", 0.0969, 0.4453, 0.8196], ["Nb", 0.4125, 0.4543, 0.5527], ["Al", 0.1703, 0.4713, 0.588], ["O", 0.6156, 0.148, 0.9822], ["O", 0.7474, 0.7608, 0.6222], ["Al", 0.9598, 0.5563, 0.5416], ["O", 0.1768, 0.0167, 0.5463], ["O", 0.119, 0.7848, 0.5435], ["Nb", 0.4324, 0.4297, 0.9184], ["Al", 0.6897, 0.555, 0.706], ["Al", 0.6192, 0.6507, 0.9292], ["Nb", 0.0025, 0.9002, 0.795], ["O", 0.1451, 0.8671, 0.6913], ["O", 0.1547, 0.6354, 0.8868], ["O", 0.1261, 0.622, 0.4723], ["O", 0.7336, 0.3098, 0.4894], ["O", 0.2708, 0.7623, 0.4869], ["O", 0.778, 0.3455, 0.8893], ["O", 0.2751, 0.5906, 0.8028], ["Al", 0.835, 0.9134, 0.5039], ["O", 0.5277, 0.3421, 0.8869], ["O", 0.2653, 0.4091, 0.5553], ["Nb", 0.2143, 0.777, 0.8762], ["Al", 0.6968, 0.0087, 0.6747], ["Nb", 0.9364, 0.4279, 0.6332], ["O", 0.7406, 0.7952, 0.4939], ["O", 0.8683, 0.5336, 0.8476], ["O", 0.0037, 0.0356, 0.9243], ["Al", 0.073, 0.226, 0.5823], ["O", 0.5093, 0.9656, 0.485], ["O", 0.7861, 0.0458, 0.506], ["O", 0.832, 0.9564, 0.7945], ["Al", 0.7913, 0.8663, 0.8353], ["Nb", 0.4998, 0.2236, 0.6768], ["Nb", 0.6044, 0.8215, 0.6107], ["O", 0.9434, 0.8154, 0.956], ["O", 0.1153, 0.6286, 0.7054], ["Nb", 0.754, 0.4226, 0.5323], ["Al", 0.7361, 0.6014, 0.8465], ["O", 0.5763, 0.1276, 0.5335], ["O", 0.668, 0.1416, 0.8837], ["O", 0.1028, 0.8118, 0.7651], ["O", 0.5813, 0.6517, 0.7086], ["O", 0.0957, 0.9932, 0.4779], ["O", 0.4161, 0.0644, 0.5748], ["O", 0.2415, 0.9855, 0.6293], ["Al", 0.571, 0.784, 0.8502], ["Al", 0.1299, 0.5455, 0.926], ["Nb", 0.776, 0.1881, 0.6061], ["O", 0.328, 0.6305, 0.5496], ["O", 0.961, 0.5683, 0.766], ["O", 0.4182, 0.2602, 0.7246], ["Al", 0.332, 0.7281, 0.7954], ["O", 0.4139, 0.8646, 0.9862], ["Nb", 0.1696, 0.145, 0.4986], ["Al", 0.6462, 0.6892, 0.5107], ["Al", 0.9687, 0.5743, 0.7161], ["O", 0.1989, 0.1773, 0.6029], ["O", 0.354, 0.6027, 0.6827], ["O", 0.1845, 0.1169, 0.8933], ["O", 0.58, 0.7015, 0.5568], ["O", 0.7557, 0.9806, 0.9494], ["O", 0.3904, 0.5282, 0.873], ["O", 0.6268, 0.9256, 0.8479], ["O", 0.462, 0.7166, 0.8225], ["Al", 0.1503, 0.0898, 0.942], ["O", 0.8184, 0.3165, 0.6361], ["O", 0.1388, 0.1988, 0.4479], ["Al", 0.1788, 0.7566, 0.7249], ["O", 0.0192, 0.8808, 0.6153], ["O", 0.5284, 0.5343, 0.9382], ["Al", 0.0964, 0.0018, 0.7094], ["O", 0.6613, 0.2911, 0.8154], ["O", 0.7939, 0.1747, 0.7514], ["O", 0.1167, 0.6202, 0.9737], ["O", 0.1061, 0.5637, 0.5538], ["O", 0.3329, 0.3689, 0.4586], ["O", 0.9542, 0.1451, 0.5976], ["O", 0.9345, 0.4888, 0.4958], ["Al", 0.5101, 0.1808, 0.5753], ["O", 0.6176, 0.1773, 0.6131], ["O", 0.707, 0.4306, 0.7348], ["O", 0.2251, 0.5153, 0.6337], ["O", 0.1061, 0.8789, 0.8876], ["O", 0.376, 0.1582, 0.6538], ["Al", 0.4334, 0.7311, 0.5614], ["O", 0.3376, 0.8132, 0.9071], ["O", 0.8801, 0.4465, 0.5676], ["O", 0.0826, 0.2394, 0.5319], ["O", 0.3841, 0.8715, 0.4275], ["O", 0.2577, 0.4764, 0.9429], ["O", 0.2209, 0.0871, 0.7146], ["O", 0.6383, 0.675, 0.9815], ["O", 0.2312, 0.7369, 0.6263], ["O", 0.365, 0.3919, 0.8114], ["O", 0.0642, 0.3689, 0.6043], ["O", 0.9043, 0.6836, 0.557], ["O", 0.4598, 0.5575, 0.7655], ["O", 0.6125, 0.9252, 0.5705], ["Nb", 0.226, 0.4391, 0.7893], ["O", 0.5098, 0.9881, 0.9207], ["O", 0.9817, 0.446, 0.6851], ["O", 0.8307, 0.6244, 0.698], ["Al", 0.2714, 0.0543, 0.5838], ["O", 0.1334, 0.1764, 0.982], ["O", 0.2529, 0.8181, 0.8247], ["O", 0.4121, 0.8609, 0.5372], ["O", 0.2364, 0.439, 0.7294], ["O", 0.6508, 0.4323, 0.5743], ["O", 0.9475, 0.9086, 0.5386], ["O", 0.5324, 0.7121, 0.4763], ["Al", 0.8365, 0.0322, 0.749], ["O", 0.6899, 0.5373, 0.6501], ["O", 0.8143, 0.9208, 0.8843], ["O", 0.4622, 0.3167, 0.5715], ["O", 0.4818, 0.482, 0.5038], ["O", 0.7793, 0.9583, 0.7111], ["Al", 0.2206, 0.5281, 0.6869], ["O", 0.5417, 0.3622, 0.6553], ["O", 0.6378, 0.1486, 0.4554], ["Al", 0.4422, 0.6422, 0.7228], ["O", 0.9316, 0.8005, 0.8281], ["Al", 0.7977, 0.6431, 0.6461], ["O", 0.8059, 0.0417, 0.6353], ["Al", 0.1658, 0.86, 0.6381], ["Al", 0.1931, 0.6652, 0.5231], ["Nb", 0.4577, 0.5286, 0.8204], ["O", 0.7705, 0.2322, 0.5547], ["Al", 0.2128, 0.1286, 0.654], ["O", 0.7078, 0.7385, 0.831], ["Al", 0.96, 0.0207, 0.6282], ["O", 0.9218, 0.5811, 0.6273], ["O", 0.3149, 0.1594, 0.5056], ["Nb", 0.4215, 0.8247, 0.4758], ["O", 0.8968, 0.8846, 0.4558], ["O", 0.2636, 0.994, 0.9564], ["Al", 0.6541, 0.2836, 0.8677], ["O", 0.0577, 0.0146, 0.8264], ["O", 0.7918, 0.4761, 0.9608], ["O", 0.0027, 0.4708, 0.918], ["O", 0.186, 0.2711, 0.6774], ["O", 0.6127, 0.5262, 0.8326]]}, "structure_after_r2scan": {"lattice_angstrom": [[11.814, 0.0, 0.0], [0.0, 11.814, 0.0], [0.0, 0.0, 33.647]], "sites_fractional": [["Ga", 0.9997, 0.9702, 0.4315], ["Ga", 0.2466, 0.2809, 0.4255], ["Ga", 0.0125, 0.5129, 0.4494], ["Ga", 0.2067, 0.7111, 0.4358], ["Ga", 0.5356, 0.0273, 0.4366], ["Ga", 0.7182, 0.2548, 0.4337], ["Ga", 0.4479, 0.4531, 0.4484], ["Ga", 0.7701, 0.7873, 0.4357], ["As", 0.1107, 0.3971, 0.3919], ["Sb", 0.3758, 0.1249, 0.3956], ["As", 0.1232, 0.8573, 0.3903], ["Sb", 0.3751, 0.6125, 0.3983], ["As", 0.6047, 0.3827, 0.396], ["Sb", 0.8832, 0.1361, 0.3991], ["As", 0.6335, 0.887, 0.3934], ["Sb", 0.8707, 0.6195, 0.4001], ["Ga", 0.0106, 0.2537, 0.3512], ["Ga", 0.2438, 0.9978, 0.3519], ["Ga", 0.9991, 0.7384, 0.3501], ["Ga", 0.2408, 0.5038, 0.35], ["Ga", 0.506, 0.246, 0.3505], ["Ga", 0.7512, 0.0114, 0.3514], ["Ga", 0.5087, 0.7504, 0.3542], ["Ga", 0.7364, 0.4993, 0.3527], ["As", 0.125, 0.125, 0.3072], ["Sb", 0.375, 0.375, 0.3072], ["As", 0.125, 0.625, 0.3072], ["Sb", 0.375, 0.875, 0.3072], ["As", 0.625, 0.125, 0.3072], ["Sb", 0.875, 0.375, 0.3072], ["As", 0.625, 0.625, 0.3072], ["Sb", 0.875, 0.875, 0.3072], ["Ga", 0.0087, 0.0, 0.2633], ["Ga", 0.2413, 0.25, 0.2633], ["Ga", 0.0087, 0.5, 0.2633], ["Ga", 0.2413, 0.75, 0.2633], ["Ga", 0.5087, 0.0, 0.2633], ["Ga", 0.7413, 0.25, 0.2633], ["Ga", 0.5087, 0.5, 0.2633], ["Ga", 0.7413, 0.75, 0.2633], ["As", 0.125, 0.375, 0.2194], ["Sb", 0.375, 0.125, 0.2194], ["As", 0.125, 0.875, 0.2194], ["Sb", 0.375, 0.625, 0.2194], ["As", 0.625, 0.375, 0.2194], ["Sb", 0.875, 0.125, 0.2194], ["As", 0.625, 0.875, 0.2194], ["Sb", 0.875, 0.625, 0.2194], ["Ga", 0.0087, 0.25, 0.1755], ["Ga", 0.2413, 0.0, 0.1755], ["Ga", 0.0087, 0.75, 0.1755], ["Ga", 0.2413, 0.5, 0.1755], ["Ga", 0.5087, 0.25, 0.1755], ["Ga", 0.7413, 0.0, 0.1755], ["Ga", 0.5087, 0.75, 0.1755], ["Ga", 0.7413, 0.5, 0.1755], ["As", 0.125, 0.125, 0.1317], ["Sb", 0.375, 0.375, 0.1317], ["As", 0.125, 0.625, 0.1317], ["Sb", 0.375, 0.875, 0.1317], ["As", 0.625, 0.125, 0.1317], ["Sb", 0.875, 0.375, 0.1317], ["As", 0.625, 0.625, 0.1317], ["Sb", 0.875, 0.875, 0.1317], ["Ga", 0.011, 0.996, 0.0854], ["Ga", 0.2424, 0.2483, 0.0881], ["Ga", 0.005, 0.5045, 0.0882], ["Ga", 0.2432, 0.7431, 0.0875], ["Ga", 0.5073, 0.0049, 0.0889], ["Ga", 0.742, 0.2516, 0.0864], ["Ga", 0.5083, 0.4973, 0.088], ["Ga", 0.7449, 0.7517, 0.088], ["As", 0.1316, 0.387, 0.0456], ["Sb", 0.3751, 0.1253, 0.0436], ["As", 0.126, 0.8575, 0.0417], ["Sb", 0.3766, 0.6181, 0.0414], ["As", 0.6203, 0.3782, 0.0432], ["Sb", 0.8705, 0.1212, 0.04], ["As", 0.6337, 0.8876, 0.0468], ["Sb", 0.8779, 0.631, 0.0424], ["Ga", 0.0343, 0.239, 0.0108], ["Ga", 0.2865, 0.9497, 0.0094], ["Ga", 0.0173, 0.7298, 0.9919], ["Ga", 0.2305, 0.5115, 0.9957], ["Ga", 0.5153, 0.2415, 0.9992], ["Ga", 0.7066, 0.0296, 0.9963], ["Ga", 0.5201, 0.7576, 0.0086], ["Ga", 0.7159, 0.5306, 0.0043], ["Al", 0.9812, 0.7781, 0.5696], ["Al", 0.8875, 0.9148, 0.9286], ["O", 0.6136, 0.1088, 0.6894], ["Al", 0.6941, 0.1453, 0.5064], ["Al", 0.3369, 0.6178, 0.6301], ["Nb", 0.2506, 0.2276, 0.724], ["O", 0.9827, 0.9797, 0.744], ["Al", 0.3786, 0.9042, 0.9375], ["O", 0.3201, 0.716, 0.7425], ["Al", 0.577, 0.4483, 0.621], ["Nb", 0.6464, 0.9752, 0.8975], ["Al", 0.0913, 0.9009, 0.521], ["O", 0.5696, 0.7442, 0.8994], ["O", 0.8771, 0.3344, 0.7939], ["O", 0.4312, 0.3175, 0.9619], ["O", 0.1853, 0.2504, 0.7726], ["O", 0.4462, 0.7305, 0.6134], ["O", 0.7114, 0.544, 0.508], ["Al", 0.0781, 0.0042, 0.8756], ["O", 0.0498, 0.0442, 0.664], ["O", 0.5884, 0.897, 0.6529], ["O", 0.7294, 0.58, 0.8996], ["Al", 0.5028, 0.9718, 0.5383], ["Nb", 0.8373, 0.4513, 0.9097], ["Al", 0.9516, 0.4581, 0.8084], ["O", 0.4462, 0.5138, 0.6036], ["Nb", 0.747, 0.2879, 0.7716], ["O", 0.0909, 0.416, 0.8214], ["Nb", 0.4075, 0.4379, 0.5511], ["Al", 0.1649, 0.4525, 0.5866], ["O", 0.6141, 0.1397, 0.9797], ["O", 0.7398, 0.7398, 0.6228], ["Al", 0.9562, 0.5402, 0.5396], ["O", 0.1757, 0.9983, 0.5448], ["O", 0.115, 0.7678, 0.5431], ["Nb", 0.4229, 0.4154, 0.9183], ["Al", 0.6841, 0.5294, 0.7067], ["Al", 0.6138, 0.6347, 0.9288], ["Nb", 0.9956, 0.8746, 0.7945], ["O", 0.1408, 0.8445, 0.691], ["O", 0.1446, 0.6148, 0.8862], ["O", 0.1251, 0.6098, 0.4711], ["O", 0.7279, 0.2966, 0.49], ["O", 0.2636, 0.7569, 0.4863], ["O", 0.7654, 0.3262, 0.8898], ["O", 0.2631, 0.5665, 0.8013], ["Al", 0.8325, 0.9014, 0.5027], ["O", 0.5159, 0.3282, 0.8846], ["O", 0.2605, 0.392, 0.5537], ["Nb", 0.209, 0.7546, 0.8768], ["Al", 0.6897, 0.9867, 0.6739], ["Nb", 0.9299, 0.4077, 0.6318], ["O", 0.737, 0.7844, 0.4928], ["O", 0.8618, 0.5093, 0.847], ["O", 0.9975, 0.0178, 0.9223], ["Al", 0.0665, 0.2059, 0.5819], ["O", 0.5068, 0.9521, 0.485], ["O", 0.7841, 0.0339, 0.5059], ["O", 0.8262, 0.9282, 0.7928], ["Al", 0.7827, 0.8432, 0.8346], ["Nb", 0.4951, 0.2029, 0.6753], ["Nb", 0.5984, 0.8025, 0.6099], ["O", 0.9369, 0.7998, 0.9546], ["O", 0.1099, 0.6053, 0.7041], ["Nb", 0.7465, 0.4106, 0.5319], ["Al", 0.7302, 0.5774, 0.8459], ["O", 0.5727, 0.1112, 0.5339], ["O", 0.6561, 0.1205, 0.8818], ["O", 0.096, 0.7842, 0.7649], ["O", 0.5756, 0.6254, 0.7107], ["O", 0.0925, 0.9785, 0.4767], ["O", 0.4104, 0.0474, 0.5739], ["O", 0.2365, 0.964, 0.6286], ["Al", 0.5655, 0.761, 0.8482], ["Al", 0.1205, 0.5274, 0.9263], ["Nb", 0.7687, 0.1692, 0.606], ["O", 0.3248, 0.6134, 0.5466], ["O", 0.9642, 0.5342, 0.7654], ["O", 0.4129, 0.2387, 0.7231], ["Al", 0.3247, 0.7023, 0.7953], ["O", 0.4103, 0.8574, 0.9864], ["Nb", 0.1653, 0.1295, 0.4977], ["Al", 0.6429, 0.678, 0.5097], ["Al", 0.9653, 0.5475, 0.7156], ["O", 0.1913, 0.155, 0.6026], ["O", 0.3499, 0.579, 0.6821], ["O", 0.1787, 0.0973, 0.8911], ["O", 0.5764, 0.6869, 0.556], ["O", 0.7489, 0.9663, 0.9474], ["O", 0.3822, 0.5152, 0.8717], ["O", 0.6236, 0.9024, 0.8453], ["O", 0.4575, 0.6905, 0.8206], ["Al", 0.1431, 0.0759, 0.9401], ["O", 0.8109, 0.2983, 0.6357], ["O", 0.1354, 0.188, 0.4475], ["Al", 0.1728, 0.7328, 0.7245], ["O", 0.0134, 0.8612, 0.6147], ["O", 0.5197, 0.5211, 0.9367], ["Al", 0.0914, 0.9795, 0.7088], ["O", 0.6529, 0.2679, 0.8151], ["O", 0.7878, 0.1482, 0.7513], ["O", 0.1119, 0.607, 0.9729], ["O", 0.1021, 0.5466, 0.5526], ["O", 0.3281, 0.3664, 0.459], ["O", 0.9469, 0.1265, 0.5978], ["O", 0.9329, 0.4756, 0.4936], ["Al", 0.5034, 0.1643, 0.5751], ["O", 0.6096, 0.1596, 0.6134], ["O", 0.7026, 0.4037, 0.7347], ["O", 0.2201, 0.4949, 0.6325], ["O", 0.1014, 0.858, 0.8864], ["O", 0.3717, 0.1377, 0.6522], ["Al", 0.4291, 0.7132, 0.56], ["O", 0.3289, 0.7921, 0.9092], ["O", 0.8757, 0.43, 0.5656], ["O", 0.0768, 0.2203, 0.5316], ["O", 0.382, 0.8665, 0.4275], ["O", 0.2521, 0.4619, 0.9424], ["O", 0.215, 0.0668, 0.7125], ["O", 0.6338, 0.6622, 0.9807], ["O", 0.2265, 0.7163, 0.6255], ["O", 0.3537, 0.3679, 0.8122], ["O", 0.0584, 0.3502, 0.6028], ["O", 0.9006, 0.6666, 0.5558], ["O", 0.4486, 0.5276, 0.7655], ["O", 0.61, 0.9091, 0.5707], ["Nb", 0.2168, 0.4148, 0.7896], ["O", 0.5018, 0.9667, 0.9182], ["O", 0.9779, 0.4227, 0.6834], ["O", 0.8261, 0.5989, 0.6986], ["Al", 0.2662, 0.034, 0.5833], ["O", 0.1259, 0.169, 0.9783], ["O", 0.2501, 0.7937, 0.8252], ["O", 0.4098, 0.8445, 0.5366], ["O", 0.2314, 0.4151, 0.7284], ["O", 0.6452, 0.4187, 0.5743], ["O", 0.9455, 0.8921, 0.5371], ["O", 0.5289, 0.6995, 0.4753], ["Al", 0.8312, 0.0059, 0.748], ["O", 0.6818, 0.5173, 0.6507], ["O", 0.8074, 0.9003, 0.883], ["O", 0.4584, 0.3008, 0.57], ["O", 0.4831, 0.4663, 0.5035], ["O", 0.7723, 0.9337, 0.7099], ["Al", 0.2158, 0.5047, 0.6858], ["O", 0.5326, 0.3433, 0.6543], ["O", 0.6336, 0.1372, 0.4553], ["Al", 0.4354, 0.6151, 0.7235], ["O", 0.9243, 0.7769, 0.8279], ["Al", 0.7902, 0.6225, 0.6471], ["O", 0.7985, 0.0207, 0.6348], ["Al", 0.1605, 0.8388, 0.6376], ["Al", 0.1889, 0.6499, 0.5216], ["Nb", 0.4521, 0.5022, 0.8209], ["O", 0.7638, 0.2152, 0.5553], ["Al", 0.2073, 0.1067, 0.6538], ["O", 0.702, 0.7135, 0.8294], ["Al", 0.9524, 0.0007, 0.6278], ["O", 0.9124, 0.5604, 0.6266], ["O", 0.3108, 0.1451, 0.504], ["Nb", 0.4174, 0.813, 0.475], ["O", 0.8917, 0.8765, 0.4542], ["O", 0.2564, 0.9813, 0.9555], ["Al", 0.6423, 0.2646, 0.8677], ["O", 0.0502, 0.9906, 0.8252], ["O", 0.783, 0.4599, 0.9609], ["O", 0.994, 0.4506, 0.9186], ["O", 0.1793, 0.2501, 0.676], ["O", 0.6077, 0.5019, 0.8317]]}, "definitions": "The barrier for holes is the channel's valence edge less the insulator's, and that for electrons is the insulator's conduction edge less the channel's. By our own rule, the glass's valence edge passes over one filled level for every 20 anions, which in oxides usually puts it 0.2 to 0.7 eV under the highest, and with nitrogen can put it further. Its conduction edge passes over up to as many empty levels that are spread over fewer than ten atoms.", "run_times": ["r²SCAN and HSE06 on the channel's crystal in our DFT code (8 atoms): 91 s on 16 vCPUs (AMD EPYC).", "melt, quench and vibrations of the glass with PET-MAD, 6 runs (112 atoms): 2,189 to 4,916 s each on 4 vCPUs (AMD EPYC).", "r²SCAN relaxation of the glass in our DFT code, 6 runs (112 atoms): 214 to 673 s each on 16 vCPUs (AMD EPYC, Intel Xeon).", "levels of the glass in our DFT code, once with HSE06 and twice with dielectric-dependent PBE0, 6 runs (112 atoms): 176 to 560 s each on 16 vCPUs (AMD EPYC, Intel Xeon).", "melt and quench of the insulator on the channel with PET-MAD, 10 runs (257 atoms): 615 to 1,809 s each on 16 vCPUs (AMD EPYC, Intel Xeon).", "r²SCAN relaxation of the stack in our DFT code, 10 runs (257 atoms): 225 to 417 s each on 16 vCPUs (AMD EPYC, Intel Xeon)."]}